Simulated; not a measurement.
{"formula": "Mn2CoPd", "space_group": "P4/mmm", "property": "optical response and colour of a metal", "method": {"name": "r²SCAN", "program": "dft", "known_error": "In our tests on 21 metals, its reflectance near 633 nm missed the measured one by 4 percentage points in the median, but by 19 to 28 in copper, TiN and AuAl₂, and in an earlier test by 38 in VN."}, "notes": ["The spectrum is that of independent particles, without local fields or spin–orbit coupling. The free electrons' damping isn't calculated, but taken as 0.1 eV. The transitions between bands are smeared by 0.1 eV, and their lifetimes, which would smooth peaks and dips, are left out.", "A reflectance is a flat surface's at normal incidence, and the colour is that of its mirror reflection in daylight. They and ε are means over polarisations. The film is free-standing and has that mean ε, and the sunlight is AM1.5G. The sphere is far smaller than the wavelength, and a value for a range is a mean over photon energy. The dip is the lowest clear local minimum from 390 to 750 nm, and its place is only rough.", "These are the figures of the magnetic order that is given, and can change much with that order. The plasma energy and colour can be far off if the moments are false.", "The lowest plasmon is taken as the first energy at which ε₁ rises through zero with an ε₂ under 2, or under 5 if that zero is sharp.", "The remaining notes are on the crystal's structure and ground state.", "r²SCAN puts the magnetic metals Cr, Fe and Co too low in energy beside many of their compounds, so one that has been made can seem unstable, most of all where that element is among its competing phases.", "r²SCAN can give a metal moments that are too large, or that the real one lacks, and can choose the wrong order.", "r²SCAN's large moments on Mn made several metals' volumes over 5% too large in our tests."], "structure": {"cell": {"a": 2.957, "c": 6.12}, "sites": [["Mn", "2g", 0, 0, 0.2261], ["Co", "1c", 0.5, 0.5, 0], ["Pd", "1d", 0.5, 0.5, 0.5]], "relaxed_in": "r²SCAN", "starting_structure": "a calculated one from the Alexandria database"}, "values": {"unscreened_plasma_energy_of_free_electrons_eV": 5.31, "least_unscreened_plasma_energy_over_polarisations_eV": 4.48, "polarisation_of_plasmon_and_onset": "across c", "lowest_plasmon_eV": null, "interband_onset_eV": null, "reflectance_percent": {"450 nm": 47, "550 nm": 44, "633 nm": 48, "650 nm": 49}, "permittivity_at_633_nm": {"ε1": -0.18, "ε2": 14}, "dip_in_reflectance": {"wavelength_nm": 530, "reflectance_percent": 44}, "interband_ε2": {"0.5 eV": 30, "0.75 eV": 26, "1 eV": 22, "1.25 eV": 19, "1.5 eV": 19, "2 eV": 14, "3 eV": 15, "5 eV": 8.6}, "plasmonic_quality_−ε1/ε2_at_633_nm": 0.01, "colour_CIELAB": {"L*": 73, "a*": 3, "b*": -2, "C*": 4}, "sunlight_absorbed_by_an_opaque_piece_percent": 43, "daylight_through_a_10_nm_film_percent": 31, "width_of_hyperbolic_range_eV": 0.0, "absorption_of_a_small_sphere_in_water_um2_per_um3": {"400 to 700 nm": 16, "700 to 1350 nm": 6.8}, "mean_interband_ε2_from_800_to_2500_nm": 23}, "ground_state": {"method": "r²SCAN", "program": "dft", "energy_above_hull_meV_per_atom": 61, "magnetic_order": "ferromagnetic"}, "notes_on_the_results": {"notes": ["The free electrons' plasma energy is 5.31 eV (5.7 across c and 4.5 along c). The plasmon is given for light polarised across c, where the crystal conducts best. That polarisation's ε₁ first rises through zero at 1.99 eV, but with an ε₂ of 13 that is too damped to count as a plasmon. That polarisation has no plasmon up to 24 eV.", "For light polarised across c, the ε₂ of the transitions between bands is already over 1 at 0.3 eV, the lowest energy that is looked at, so no onset is given.", "At 633 nm, by axis, ε is −0.32 + 13i across c and 0.10 + 17i along c. Depending on the polarisation, it reflects 47% across c and 51% along c, a contrast of 4 points.", "The absorption of a small sphere of it in water has no strong, clear peak between 0.5 and 5 eV, but rises to 61 μm² per μm³ by 5 eV. The sphere's plasmon needs ε₁ near −3.5 and a small ε₂.", "From 1.09 eV to 1.60 eV, ε₁ is negative for one polarisation and positive for another, and that is the widest of several such stretches. But to count as hyperbolic it has to be larger in size than ε₂ in both, and no such range is 0.05 eV wide. Within that stretch it comes nearest at 1.40 eV, where ε is −8.8 + 17i across c and 7.4 + 25i along c."]}, "run_times": {"this_property": ["r²SCAN single point with independent-particle optics (4 atoms, 3,872 k-points, 968-point k-mesh for the optics, 77 bands, k·p interpolation between the k-points, spin-polarised): 2.4 min on 4 vCPUs (AMD EPYC)."]}}